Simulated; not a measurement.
{"formula": "K2IrCl6", "space_group": "Fm-3m", "property": "relaxed structure and formation energy", "method": {"name": "r²SCAN+rVV10", "program": "our DFT code"}, "notes": ["A learned potential took the relaxation's first steps, and DFT finished it. No distortion of lower symmetry was looked for, except any that an order of spins or orbitals brings, so the crystal may be unstable against one.", "The values with spin–orbit coupling rest on a further run, with no atom moved and the spins started along c. All the others leave it out. In our tests on six compounds, our DFT code and VASP differed by 0.01 eV per atom on average in the coupling's effect on the formation energy.", "The hull is built from a list of measured and predicted phases of these elements, in the same method. Most of those were relaxed by a learned potential and then loosely by DFT, which in a few left the potential's cell as it was.", "In our tests the cohesive energies of 22 transition metals missed by 0.4 eV per atom on average, and a compound carries its elements' errors in proportion.", "The states at the Fermi level are averaged over about 0.1 eV.", "The formation energy is relative to bcc K, fcc Ir and Cl₂ molecules.", "Our list of phases has no other structure of this formula, so none was compared.", "Without a U, r²SCAN+rVV10 can turn an insulating oxide or halide with moments into a metal.", "The magnetic orders were compared without spin–orbit coupling, which is strong on Ir, and can change which is lowest.", "r²SCAN+rVV10 can give a metal moments that are too large, or that the real one lacks, and can choose the wrong order."], "caution": "Some of these results are doubtful; see the notes after them.", "structure": {"cell": {"a": 9.601}, "sites": [["K", "8c", 0.25, 0.25, 0.25], ["Ir", "4a", 0, 0, 0], ["Cl", "24e", 0.2419, 0, 0]], "relaxed_in": "r²SCAN+rVV10", "before_relaxation": {"source": "a calculated one, made by putting other elements into a structure from the Materials Project or the Crystallography Open Database and relaxing it with the learned potential PET-OMat", "space_group": "Fm-3m", "cell": {"a": 9.972}, "sites": [["K", "8c", 0.25, 0.25, 0.25], ["Ir", "4a", 0, 0, 0], ["Cl", "24e", 0.2348, 0, 0]]}}, "values": {"formation_energy_eV_per_atom": -1.483, "energy_above_hull_meV_per_atom": 0, "cohesive_energy_eV_per_atom": 3.41, "band_gap_eV": 0.0, "states_at_fermi_level_per_eV_per_atom": 0.56, "unenhanced_sommerfeld_coefficient_mJ_per_K2_per_mol_of_atoms": 1.32, "density_g_per_cm3": 3.63, "volume_Å3_per_atom": 24.58, "magnetic_order": "ferromagnetic", "kind_of_order_is_decided_in_this_method": true, "net_moment_μB_per_formula_unit": 1.0, "formation_energy_with_spin_orbit_eV_per_atom": -1.504, "band_gap_with_spin_orbit_eV": 0.0, "states_at_fermi_level_with_spin_orbit_per_eV_per_atom": 0.38, "dimensions_of_bonding": 3, "is_polar": false, "nearest_neighbours_Å": {"Ir–Cl": 2.32, "K–Cl": 3.4}, "neighbours": {"K": "12 Cl at 3.40 Å [KCl₁₂ cuboctahedron]", "Ir": "6 Cl at 2.32 Å [IrCl₆ octahedron]", "Cl": "1 Ir at 2.32 Å and 4 K at 3.40 Å"}, "lowest_mixture_of_other_formulas": [{"formula": "K3IrCl6", "space_group": "P2_1/c", "share_of_atoms": 0.556, "formation_energy_eV_per_atom": -1.717, "structure_is_from": "the Materials Project"}, {"formula": "KIrCl6", "space_group": "C2/c", "share_of_atoms": 0.444, "formation_energy_eV_per_atom": -1.042, "structure_is_from": "Alexandria"}], "energy_above_that_mixture_meV_per_atom": -66}, "measured": ["Measured: formation enthalpy -286 kcal/mol (single crystal).", "Measured: formation enthalpy -1.378 eV/atom (single crystal, 298 K).", "Measured: formation enthalpy -1196 kJ/mol, or -1.377 eV/atom."], "notes_on_the_results": {"notes": ["The relaxed crystal is itself among the listed phases, one built by analogy with a form of Cs₂IrCl₆.", "The Ir ions lie on a symmetry axis and, by a rough count from the net moment, may have their d level partly filled. Uniform strains that split it led to no clearly lower state, but no run started from a Jahn–Teller distortion that alternates from ion to ion. So r²SCAN+rVV10 could have missed a gap that needs such a distortion, or an order of the orbitals or charges.", "Spin–orbit coupling's change in the states at the Fermi level is so large that it may come from a sharp peak in the density of states, and is then unreliable.", "Spin–orbit coupling takes its largest spin moment from 0.52 to 0.30 μB."], "on_the_method": {"known_error": "On compounds with a large volume per atom in our tests, it missed measured formation enthalpies by 0.06 eV per atom and volumes by 1.7% on average. Its competing phases and elements may have used any of our builds. Put on one zero, their energies agreed within 0.13 meV per atom in nine of ten, but about one magnetic run in fifty ended in another state."}}, "run_times": {"relaxation_and_ground_state": ["Our DFT code, r²SCAN+rVV10 single point, 10 runs (9 atoms): from 5 s (5×5×5 k-mesh, light settings) to 24 s (5×5×5 k-mesh, spin-polarised, light settings) on 4 vCPUs (Intel Xeon), summing to 1.8 min.", "Our DFT code, r²SCAN+rVV10 single point, 6 runs (spin-polarised): from 7 s (9 atoms, 8×8×8 k-mesh) to 50 s (36 atoms, 128 k-points) on 16 vCPUs, summing to 2.0 min.", "Our DFT code, r²SCAN+rVV10 relaxation, 5 runs (spin-polarised): from 9 s (9 atoms, 6×6×6 k-mesh, 5 steps) to 52 s (36 atoms, 64 k-points, 5 steps) on 16 vCPUs (Intel Xeon), summing to 95 s.", "Our DFT code, r²SCAN+rVV10 single point with band energies, 2 runs (9 atoms, 8×8×8 k-mesh, spin-polarised): 7 s (bands at 4 k-points) and 12 s (bands at 45 k-points) on 16 vCPUs (Intel Xeon).", "Our DFT code, r²SCAN+rVV10 single point with density of states (9 atoms, 5×5×5 k-mesh, 10×10×10 k-mesh for the density of states, spin-polarised): 7 s on 16 vCPUs (Intel Xeon).", "Our DFT code, r²SCAN+rVV10+SOC single point with density of states (9 atoms, 5×5×5 k-mesh, 10×10×10 k-mesh for the density of states): 31 s on 16 vCPUs (Intel Xeon).", "Together these used 80 vCPU-minutes."]}}